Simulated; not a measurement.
{"fragment": "NH3", "formula": "H3N", "face": "IrSi(011)", "about": "Part of a network of reactions for the thermal atomic layer deposition of IrSi on itself. The slab was cut from the crystal at rev-vdW-DF2's lattice (a = 5.556, b = 3.295, c = 6.265 Å), and is 7.4 Å thick, with its lowest 50% of atoms held and Si outermost. In rev-vdW-DF2 it had the lowest surface energy, by only 1 to 3%, of 38 endings of 9 low-index faces that aren't polar, each in its smallest cell, at chemical potentials midway between those of the film's equilibria with its two neighbouring solids. In rev-vdW-DF2's tests of this slab with Cl, CO and an adatom, a finer k-mesh than the energies' moved an energy of adsorption by up to 0.03 eV (1.6%), and more held layers by 0.07 eV (4.1%), where the percentages are of those energies' mean size.", "method": "Plane-wave PAW DFT. rev-vdW-DF2 made the structures and vibrations, from starts that learned potentials proposed, and r²SCAN+rVV10, optB88-vdW and RPBE are single points on those structures. optB88-vdW is close kin to rev-vdW-DF2, so their agreement shows little, and RPBE has no dispersion, so it binds large fragments too weakly. A star marks what is adsorbed. Each fragment is alone in its cell on a clean face, where a film that grows is crowded and rough. Energies are electronic, with no zero-point energy unless they say so. The slab is Ir48Si48, with its lowest 48 atoms held, in a cell of 1.57 nm² by 22.5 Å, with a dipole correction. Its k-mesh is 2×2 shifted for structures and 2×2 shifted for energies, which are extrapolated from a Gaussian smearing of 0.2 eV. Each energy had a search for lower electronic states. rev-vdW-DF2's also tested for a magnet, and the other methods have spin only where it found one. Free molecules and solids were relaxed in rev-vdW-DF2 too, in cells and meshes of their own, and each method has one cutoff for them and the slab. Atoms count as bonded within 1.22 times the sum of their covalent radii plus 0.1 Å, and hollows of different stacking aren't told apart. Wavenumbers are with the slab held still, so by the reduced mass the stretch of a bond to one of its atoms is too low, by up to about half where that atom is much the lighter.", "search": "The learned potential PET-MAD relaxed 32 starts, which were made by docking it at random sites. It then tried 16 changes to the lowest. Another learned potential relaxed 96 more starts. DFT relaxed 2 of the proposed structures.", "known_errors": ["Against 9 binding energies of H, O and small molecules on Ru, Rh and Ir, derived from measurements, the mean absolute error was 0.33 eV (29% of the mean size) in rev-vdW-DF2, 0.49 (43%) in r²SCAN+rVV10, 0.33 (29%) in optB88-vdW and 0.29 (25%) in RPBE. In rev-vdW-DF2, all of them were too strong. RPBE's error is mostly that of NH₃ and two alkanes, which it binds too weakly or not at all. In rev-vdW-DF2, 7 differences between them of over 0.2 eV (0.61 on average) were 25% off, and 100% had the right sign. So rev-vdW-DF2 missed our pass mark (0.2 eV and 25%, with differences under 50% off and 85% right in sign). Trends between faces are barely tested. No measured case had a halogen, a precursor or a large ligand, or was on Mo or a compound.", "A random 75 early fragments were searched again, about three times as hard and from another seed. In rev-vdW-DF2 that found a state over 0.1 eV lower (3% of a mean formation energy) in 6 of them, by at most 0.8 eV. The larger ones among them had had about 50 to 65 starts on PET-MAD, where later ones have 112."], "adsorption_energy_eV": {"reaction": "NH3(g) → NH3*", "rev-vdW-DF2": -1.26, "r²SCAN+rVV10": -1.49, "optB88-vdW": -1.2, "RPBE": -0.83, "range": "0.66 eV, 55% of their mean size (0.29 eV without RPBE)", "signs": "agree"}, "desorption": {"about": "Whole, by detailed balance with an ideal gas, assuming that every collision sticks with no barrier, on 15 sites a nm². It may react sooner. The adsorbate's atoms vibrate harmonically on a rigid slab, with imaginary modes and those under 50 cm⁻¹ raised to that, which understates the entropy of what is loosely bound.", "°C": [200, 300, 400], "rev-vdW-DF2_zero_point_change_on_adsorbing_eV": 0.12, "free_energy_of_adsorption_at_10_Pa_eV": {"rev-vdW-DF2": [-0.11, 0.11, 0.33], "r²SCAN+rVV10": [-0.33, -0.11, 0.11], "optB88-vdW": [-0.05, 0.17, 0.39], "RPBE": [0.33, 0.55, 0.77]}, "log10_rate_constant_per_s": {"rev-vdW-DF2": [3.1, 5.2, 6.7], "r²SCAN+rVV10": [0.7, 3.3, 5.0], "optB88-vdW": [3.8, 5.8, 7.1], "RPBE": [7.8, 9.1, 10.0], "range": [7.1, 5.8, 5.0], "range_without_RPBE": [3.1, 2.5, 2.1]}}, "in_rev-vdW-DF2": {"bonded": "N to 1 Si", "bonds_to_the_slab_Å": {"N1–Si(s)": [1.96]}, "own_bonds_Å": {"N1–H2": 1.03, "N1–H3": 1.03, "N1–H4": 1.03}, "bader_charge_e": 0.02, "bader_charges_e": {"N1": -1.21, "H2": 0.41, "H3": 0.42, "H4": 0.41}, "work_function_eV": {"clean": 4.95, "with_it": 4.16}, "largest_move_of_a_slab_atom_Å": 0.07, "wavenumbers_cm-1": "82 91 121 366 701 712 1242 1565 1567 3279 3389 3400", "structure_Å": "N1 0.00 0.00 1.96; H2 -0.79 -0.45 2.44; H3 0.84 -0.58 2.09; H4 0.18 0.93 2.38; Si(s) -0.33 0.14 0.04"}, "run_times": ["a search for a fragment's poses with the learned potential PET-MAD (100 atoms): 163 s on 16 vCPUs (AMD EPYC).", "relaxations with a learned potential, and not DFT (100 atoms): 9 s on one shared H100.", "rev-vdW-DF2 relaxation of a slab, 3 runs (96 to 100 atoms): 55 to 514 s each on 16 vCPUs (AMD EPYC, Intel Xeon).", "rev-vdW-DF2 single point on a slab, with a search for lower electronic states, 3 runs (96 to 100 atoms): 24 to 241 s each on 16 vCPUs (AMD EPYC).", "r²SCAN+rVV10 single point on a slab, with a search for lower electronic states, 2 runs (96 to 100 atoms): 113 to 126 s each on 16 vCPUs (AMD EPYC).", "optB88-vdW single point on a slab, with a search for lower electronic states, 2 runs (96 to 100 atoms): 24 to 41 s each on 16 vCPUs (AMD EPYC).", "RPBE single point on a slab, with a search for lower electronic states, 2 runs (96 to 100 atoms): 22 to 25 s each on 16 vCPUs (AMD EPYC).", "rev-vdW-DF2 force constants of an adsorbate by finite differences in the DFT code (100 atoms): 445 s on 16 vCPUs (AMD EPYC)."]}